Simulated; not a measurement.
{"formula": "CuMnGaO4", "space_group": "P4_122", "property": "magnetic ground state among collinear orders", "method": {"name": "r²SCAN+U (U = 1.7 eV on Mn)", "program": "dft", "known_error": "On oxides and halides with a U in our tests, it told rightly whether a magnet has a net moment or is an antiferromagnet in 158 of 184, missed measured ordered moments by 0.3 μB on average, and gave an order to 10 of 11 that really have none. Its competing phases and elements may have used any of our builds. Put on one zero, their energies agreed within 0.13 meV per atom in nine of ten, but about one magnetic run in fifty ended in another state."}, "notes": ["The moments are spins alone, and a site's is that within a sphere whose radius is about 0.4 of its atom's shortest bond.", "A label such as O1 counts that element's sites, in the structure's order.", "r²SCAN binds monovalent Cu in oxides too weakly against divalent Cu and the metal, by about 0.1 eV for each Cu atom in our test against measurement. So it makes Cu₂O unstable against CuO and Cu, though the real one is stable."], "caution": "Some of these results are doubtful; see the notes after them.", "structure": {"cell": {"a": 5.886, "c": 8.327}, "sites": [["Cu", "4c", 0.2476, 0.2476, 0.375], ["Mn", "4a", 0, 0.2505, 0], ["Ga", "4b", 0.5, 0.2516, 0], ["O", "8d", 0.0238, 0.2465, 0.7647], ["O", "8d", 0.2468, 0.4728, 0.9881]], "relaxed_in": "r²SCAN+U (U = 1.7 eV on Mn)", "starting_structure": "a calculated one from the Open Quantum Materials Database"}, "values": {"magnetic_order": "ferrimagnetic", "kind_of_order_is_decided_in_this_method": true, "net_moment_μB_per_formula_unit": 3.0, "magnetisation_T": 0.48, "site_moments_μB": {"Cu": -0.35, "Mn": 3.13, "O1": -0.08, "O2": -0.05}, "list_of_orders": [{"order": "parallel spins on Mn with Cu opposed", "energy_meV_per_magnetic_atom": 0}, {"order": "spins opposed in none of the Mn–Mn pairs at 2.95 Å and 3/8 at 5.10 Å", "energy_meV_per_magnetic_atom": 19.5}, {"order": "spins opposed in none of the Mn–Mn pairs at 2.95 Å and 3/4 at 5.10 Å (0.2 μB on Cu)", "energy_meV_per_magnetic_atom": 29}, {"order": "spins opposed in half of the Mn–Mn pairs at 2.95 Å and 3/4 at 5.10 Å (0.2 μB on only half of the Cu)", "energy_meV_per_magnetic_atom": 49}, {"order": "spins opposed in all of the Mn–Mn pairs at 2.95 Å and half at 5.10 Å (no moment on Cu)", "energy_meV_per_magnetic_atom": 71}]}, "ground_state": {"method": "r²SCAN+U", "program": "dft", "energy_above_hull_meV_per_atom": 41}, "notes_on_the_results": {"notes": ["By their coarse meshes of k-points, the list's energies can be several meV off.", "This is the lowest state found from 16 collinear starts. The list's distances and energies, per Mn, are from rougher runs with fewer k-points, on the structure relaxed from parallel spins. With the two compared states relaxed and with the full k-points, the best other state whose large spins aren't parallel lies 18.5 meV per Mn higher. The list leaves out further states, from +52 up.", "The electrons with a U may settle in several states, and this is the lowest that a search found in this cell.", "The crystal has moments on Cu, which has no U, and in our tests on such compounds so narrow a gap in r²SCAN+U was typically a seventh of HSE06's."]}}